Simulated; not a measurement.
{"compound": "Sn(C5H11)2Cl2", "formula": "C10H22Cl2Sn", "g_per_mol": 331.9, "ligands_with_charges_guessed_from_their_bond_lengths": {"C5H11": "[CH2-]CCCC, bound by 1 C", "Cl": "[Cl-], bound by 1 Cl"}, "crystal": "The start is a measured structure (at 258 K, Reuter and Izaaryene, 2006, Zeitschrift f\\\"ur Kristallographie - New Crystal Structures 221 423; COD 8102038). Some of its sites were disordered, and only one of each was kept. As it's used here, it's in P2_12_12_1 and is made of molecules, with 4 C10H22Cl2Sn in a primitive cell.", "method": "Plane-wave PAW DFT in VASP 6.6.1, at 520 eV, without spin–orbit coupling. rev-vdW-DF2 relaxed the crystal, with its cell and in its starting symmetry unless a mode at Γ proved clearly unstable, and the free molecule. r²SCAN-D4, r²SCAN+rVV10 and, in all but the dearest crystals, PBE0-D4 are single points on those structures. The compound is taken to stay this crystal and to evaporate whole: melting, other crystal forms, the loss of a ligand and decomposition weren't calculated, so a value doesn't show that it can be sublimed. Each molecule is in a cube that keeps it over 9 Å from its images, with a dipole correction. The crystal's k-mesh is 3×2×1 for its energies, in a primitive cell of 6.5×8.7×24.4 Å, and repeats over at least 10.5 Å for its relaxation. PBE0's exact exchange is cut off at 7 Å in both phases. No larger or smaller molecule was tried in the vapour. Its vibrations weren't calculated, so it has no vapour pressure, and the crystal's stability is untested.", "known_errors": ["In a check against measurements, rev-vdW-DF2 met our marks for enthalpies and temperatures, but missed our mark for changes between like compounds. They're mostly halides, carbonyls, cyclopentadienyls and β-diketonates, with no amide or alkoxide. Some vibrations, single points and gases' shapes were redone after its first scores.", "On 69 measured crystals the enthalpy's mean error was 13% in rev-vdW-DF2, 13% in r²SCAN-D4, 19% in r²SCAN+rVV10 and 11% in PBE0-D4, with biases of +8%, +3%, +17% and +3%. Part of that is the measurements', as two of one compound differ by 13% on average, in the 39 that have several. In rev-vdW-DF2 the change between 92 like pairs was off by 14 kJ/mol (81% of its mean size), with the right sign in 40 of the 53 changes of 10 kJ/mol or more.", "On 29, the kelvins at which a measured pressure is reached were off by 8%, 12%, 8% and 12%, in that order of methods, and the pressures by a mean 1.0, 1.6, 1.0 and 1.7 powers of ten. For the 16 metal-organics, hypothetical packings included, log10 of the calculated pressure over the measured one averaged +1.2, +1.9, +0.1 and +2.4, and 9 M(acac)3's entropies of sublimation were 12 to 20% too high, which r²SCAN+rVV10's high enthalpies offset.", "Hypothetical packings were off by 24% in 25 enthalpies and 15% in 6 temperatures, in rev-vdW-DF2. The worst temperature, ZrBr4's, was off by -44%.", "A second DFT program, our DFT code, repeated 44 early crystals' static energies on the same structures. It differed by a mean 1.5% in r²SCAN+rVV10, but was always lower in rev-vdW-DF2: by 4 to 7% for compounds with carbon, and by up to 18% for halides.", "In small crystals, 680 eV (six tested) or finer grids (five) moved the static energies by 0.6% at most. Another 3 Å on the least vacuum and the mesh's least repeat (eleven) moved them by up to 0.3%, or 2% in SbI3. A larger cell for the vibrations moved six crystals' entropies by up to 1.6%, and their lowest optical modes by up to 7%, but in 39 whose first cell had forces of over 0.04 eV/Å it moved the entropy by up to 6%, and in 17 of those a low mode by 10 to 58%. ", "For a random 30 early molecules of over 35 atoms, a longer search of the gas's shapes, from another seed, gained at most 0.6 kJ/mol (0.3% of the static energy). "], "spin": {"net_unpaired_electrons": "0", "about": "No other spin of the crystal's own molecule was calculated."}, "sublimation": [{"change": "Sn(C5H11)2Cl2, crystal → Sn(C5H11)2Cl2, gas", "static_energy_kJ_per_mol": {"rev-vdW-DF2": 127.5, "r²SCAN-D4": 110.9, "r²SCAN+rVV10": 126.2, "PBE0-D4": 110.3, "range": "17.2 kJ/mol, 14% of their mean size"}, "enthalpy_at_298_K_kJ_per_mol_guessed_as_2RT_less": {"rev-vdW-DF2": 122.6, "r²SCAN-D4": 106.0, "r²SCAN+rVV10": 121.3, "PBE0-D4": 105.3, "range": "17.3 kJ/mol, 15% of their mean size"}}], "parts_of_the_first_static_energy_kJ_per_mol": {"parting_the_rigid_molecules_in_rev-vdW-DF2": 165.3, "their_relaxing_in_the_gas_in_rev-vdW-DF2": -37.8, "the_D4_term_of_r²SCAN-D4": 59.8, "the_D4_term_of_PBE0-D4": 104.6}, "in_rev-vdW-DF2": {"mean_bonds_Å": {"measured": {"Sn–Cl": 2.403, "Sn–C": 2.123}, "relaxed_crystal": {"Sn–Cl": 2.474, "Sn–C": 2.169}, "gas": {"Sn–Cl": 2.375, "Sn–C": 2.171}}, "crystal": {"density_g_per_cm3": 1.59, "short_contacts_between_molecules_Å": {"Cl···H": 2.7, "H···H": 2.13, "Cl···C": 3.5, "Sn···Cl": 3.1}, "space_group": "P2_12_12_1", "hall_symbol": "P 2ac 2ab", "cell_Å_and_degrees": [6.522, 8.714, 24.389, 90.0, 90.0, 90.0], "fractional_sites": "Sn 0.5081 0.3920 0.7478; Cl 0.7356 0.1938 0.7090; Cl 0.7288 0.6036 0.7138; C 0.1888 0.3989 0.9699; C 0.8250 0.4222 0.5441; C 0.1257 0.3930 0.9096; C 0.9937 0.4591 0.5855; C 0.8937 0.3942 0.9010; C 0.1411 0.3248 0.5934; C 0.8359 0.3934 0.8400; C 0.3252 0.3588 0.6309; C 0.6042 0.3898 0.8329; C 0.2587 0.4006 0.6890; H 0.3569 0.3949 0.9744; H 0.1244 0.3011 0.9930; H 0.1343 0.5053 0.9896; H 0.7175 0.5189 0.5390; H 0.7352 0.3212 0.5573; H 0.8904 0.3959 0.5034; H 0.1901 0.2890 0.8901; H 0.1930 0.4920 0.8876; H 0.0810 0.5606 0.5716; H 0.9236 0.4903 0.6251; H 0.8242 0.2935 0.9214; H 0.8262 0.4962 0.9210; H 0.1998 0.2877 0.5530; H 0.0548 0.2265 0.6105; H 0.9071 0.2929 0.8199; H 0.9016 0.4959 0.8199; H 0.4258 0.2568 0.6314; H 0.4181 0.4529 0.6132; H 0.5293 0.4905 0.8513; H 0.5352 0.2851 0.8501; H 0.1435 0.3203 0.7054; H 0.1979 0.5178 0.6926"}, "gas": {"Sn(C5H11)2Cl2": {"search": "The learned potential OrbMol-v2 relaxed 88 shaken starts, with any groups turned, and no other isomer tried. DFT relaxed the shape that it has in the crystal's start, and the potential's lowest. The second ended lower, by 8.9 kJ/mol.", "ligand_atoms_at_bonding_distance": "Sn has 2 C and 2 Cl", "dipole_D": 4.82, "structure_Å": "Sn 0.076 -0.789 -0.132; Cl -1.698 -1.535 -1.525; Cl 1.557 -2.634 0.079; C 1.905 3.041 2.432; C -2.641 4.099 -1.164; C 0.794 2.009 2.620; C -1.672 3.321 -2.053; C 1.330 0.581 2.740; C -0.757 2.392 -1.257; C 0.255 -0.491 2.947; C 0.200 1.578 -2.127; C -0.798 -0.559 1.840; C 1.139 0.679 -1.328; H 2.606 3.028 3.281; H 1.502 4.060 2.345; H 2.489 2.832 1.520; H -3.288 4.764 -1.755; H -2.098 4.722 -0.435; H -3.293 3.414 -0.598; H 0.088 2.080 1.774; H 0.207 2.250 3.525; H -2.238 2.723 -2.789; H -1.052 4.025 -2.637; H 1.924 0.335 1.835; H 2.048 0.535 3.578; H -1.391 1.702 -0.662; H -0.176 2.986 -0.524; H -0.259 -0.305 3.909; H 0.744 -1.475 3.042; H -0.385 0.969 -2.838; H 0.809 2.271 -2.739; H -1.425 0.344 1.790; H -1.464 -1.426 1.953; H 1.761 1.255 -0.623; H 1.808 0.085 -1.968"}}}, "run_times": ["r²SCAN single point on a molecule, to choose its spin, in VASP (35 atoms): 99 s on 16 vCPUs (AMD EPYC).", "rev-vdW-DF2 relaxation of a crystal and its cell in VASP (140 atoms): 1,241 s on 16 vCPUs (AMD EPYC).", "single points on a crystal, up to r²SCAN+rVV10, in VASP (140 atoms): 509 s on 16 vCPUs (Intel Xeon).", "single points on a crystal, up to PBE0, in VASP (140 atoms): 4,633 s on 16 vCPUs (AMD EPYC).", "rev-vdW-DF2 single point on a molecule in its crystal's shape, in VASP (35 atoms): 81 s on 16 vCPUs (AMD EPYC).", "a search of a molecule's shapes, with the learned potential OrbMol-v2 (35 atoms): 139 s on 8 vCPUs (Intel Xeon).", "rev-vdW-DF2 relaxation of a molecule in VASP, 2 runs (35 atoms): 462 to 492 s each on 16 vCPUs (AMD EPYC).", "single points on a molecule, up to r²SCAN+rVV10, in VASP (35 atoms): 363 s on 16 vCPUs (AMD EPYC).", "single points on a molecule, up to PBE0, in VASP (35 atoms): 291 s on 16 vCPUs (AMD EPYC)."]}